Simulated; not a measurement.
{"formula": "CaY2SnO6", "space_group": "R3", "property": "Mössbauer parameters", "of": {"nucleus": "119Sn"}, "method": {"name": "r²SCAN", "program": "dft", "known_error": "In our tests its isomer shifts missed 27 measured ones by 0.12 mm/s on average, and its splittings were typically a quarter off, and too large for tin(II)."}, "notes": ["The parameters are for atoms at rest. Velocities are for the γ ray of 23.87 keV. The splitting has the sign of eQVzz, for the excited level's tabulated quadrupole moment Q of −132 mb (Stone, IAEA, INDC(NDS)-0833, 2021).", "The isomer shift is against CaSnO₃ or SnO₂, from the density at the nucleus by a straight line that is fitted to the measured shifts of 27 sites. How well it ranks similar crystals hasn't been tested.", "Spin–orbit coupling is left out, which can move the gradients at and beside Sn. In our tests it moved some heavy elements' by next to nothing, and Bi's in Bi₂Se₃ by over half.", "The remaining notes are on the crystal's structure and ground state.", "The gap in r²SCAN is typically 20 to 30% too narrow, by our tests."], "structure": {"cell": {"a": 5.678, "c": 14.918}, "sites": [["Ca", "3a", 0, 0, 0], ["Y", "3a", 0, 0, 0.2184], ["Y", "3a", 0, 0, 0.7219], ["Sn", "3a", 0, 0, 0.5111], ["O", "9b", 0.0051, 0.3704, 0.7792], ["O", "9b", 0.0553, 0.6689, 0.2723]], "relaxed_in": "r²SCAN", "starting_structure": "a calculated one from the Alexandria database"}, "values": {"sites": {"Sn": {"isomer_shift_mm_per_s": 0.17, "quadrupole_splitting_mm_per_s": -0.1, "Vzz_1e21_V_per_m2": 1.19, "asymmetry": 0, "Vzz_axis": "along c"}}}, "ground_state": {"method": "r²SCAN", "program": "dft", "energy_above_hull_meV_per_atom": 58, "magnetic_order": "none"}, "notes_on_the_results": {"notes": ["By Löwdin's projections, Sn's valence shell holds 0.82 s and 1.50 p electrons, of which the p orbital along the axis of Vzz holds 0.50 electrons, and the two across it 0.50 each on average. These counts move charge from anions to cations, so they compare only between sites with like neighbours, and to about 0.03 electron. In our tests an imbalance of under 0.2 electron followed the gradient poorly. In a few test crystals an s electron was worth about +3.6 mm/s of shift, and a p electron −0.4."]}, "run_times": {"this_property": ["r²SCAN single point with electric field gradients (10 atoms, 320 k-points): 12 s on 4 vCPUs (AMD EPYC).", "r²SCAN single point (10 atoms, 320 k-points): 19 s on 4 vCPUs (AMD EPYC).", "Together these used 2.1 vCPU-minutes."]}}